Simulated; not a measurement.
{"formula": "NdRe2", "space_group": "P6_3/mmc", "property": "relaxed structure and formation energy", "method": {"name": "r²SCAN", "program": "our DFT code", "known_error": "On compounds of trivalent lanthanides with 4f in the core in our tests, it missed measured volumes by 1.5% and five formation enthalpies by 0.1 eV per atom on average. Its competing phases and elements may have used one too. Put on one zero, their energies agreed within 0.13 meV per atom in nine of ten, but about one magnetic run in fifty ended in another state."}, "notes": ["A learned potential took the relaxation's first steps, and DFT finished it. No distortion of lower symmetry was looked for, except any that an order of spins or orbitals brings, so the crystal may be unstable against one.", "The values with spin–orbit coupling rest on a further run, with no atom moved. All the others leave it out. In our tests on six compounds, our DFT code and VASP differed by 0.01 eV per atom on average in the coupling's effect on the formation energy. The coupling's change in the states at the Fermi level is from a coarse mesh of k-points, which in our tests left it up to 0.06 per eV per atom off.", "The hull is built from a list of measured and predicted phases of these elements, in the same method. Most of those were relaxed by a learned potential and then loosely by DFT, which in a few left the potential's cell as it was.", "The states at the Fermi level are averaged over about 0.1 eV.", "A label such as Re1 counts that element's sites, in the structure's order.", "The formation energy is relative to double hcp Nd and hcp Re.", "Our list of phases has no other structure of this formula, so none was compared.", "Nd is calculated as trivalent, with its 4f electrons held in the core, so their moment and levels are left out. Its PAW file is pslibrary's, regenerated with an added f projector that was set by agreement with VASP.", "Holding 4f in the core leaves false steps in formation energy from one lanthanide to the next. The energy above the hull mostly cancels these steps. A frozen 4f shell overstates the lanthanides' contraction. In our r²SCAN tests against measured cells, insulators' volumes were typically 2% too large with Pr or Nd and 1 to 2% too small with Dy to Tm, against 0.5% too large with Y, La or Lu.", "Its values with spin–orbit coupling are our DFT code's without it, plus the changes that VASP finds in r²SCAN, since our DFT code can't add it with our PAW files that hold 4f electrons in the core."], "values": {"formation_energy_eV_per_atom": 0.015, "energy_above_hull_meV_per_atom": 21, "band_gap_eV": 0.0, "states_at_fermi_level_per_eV_per_atom": 0.75, "unenhanced_sommerfeld_coefficient_mJ_per_K2_per_mol_of_atoms": 1.77, "density_g_per_cm3": 14.72, "volume_Å3_per_atom": 19.43, "magnetic_order_without_4f_moments": "none", "formation_energy_with_spin_orbit_eV_per_atom": -0.003, "band_gap_with_spin_orbit_eV": 0.0, "states_at_fermi_level_with_spin_orbit_per_eV_per_atom": 0.82, "dimensions_of_bonding": 3, "is_polar": false, "nearest_neighbours_Å": {"Re–Re": 2.7, "Nd–Re": 3.19}, "neighbours": {"Nd": "12 Re (3 at 3.19 and 9 at 3.22 Å) and 4 Nd (1 at 3.35 and 3 at 3.36 Å)", "Re1": "6 Re at 2.75 Å and 6 Nd at 3.22 Å [icosahedron]", "Re2": "6 Re (2 at 2.70, 2 at 2.75 and 2 at 2.80 Å) and 6 Nd (2 at 3.19 and 4 at 3.22 Å) [icosahedron]"}, "lowest_mixture_of_other_formulas": [{"formula": "NdRe12", "space_group": "I4/mmm", "share_of_atoms": 0.722, "formation_energy_eV_per_atom": -0.008, "structure_is_by_analogy": true}, {"formula": "Nd", "share_of_atoms": 0.278}], "energy_above_that_mixture_meV_per_atom": 21}, "structure": {"cell": {"a": 5.497, "c": 8.908}, "sites": [["Nd", "4f", "1/3", "2/3", 0.0622], ["Re", "2a", 0, 0, 0], ["Re", "6h", 0.8303, 0.6606, 0.25]], "relaxed_in": "r²SCAN", "before_relaxation": {"source": "a calculated one from the Materials Project", "space_group": "P6_3/mmc", "cell": {"a": 5.508, "c": 8.905}, "sites": [["Nd", "4f", "1/3", "2/3", 0.0625], ["Re", "2a", 0, 0, 0], ["Re", "6h", 0.8301, 0.6602, 0.25]]}}, "notes_on_the_results": {"notes": ["The relaxed crystal is itself among the listed phases, one from the Materials Project, and the Materials Project or the COD lists a sample in its space group.", "No lower state came from starting with parallel spins."]}, "run_times": {"relaxation_and_ground_state": ["The learned potential PET-OMat, first guess at the structure, which DFT may not use (12 atoms): 8 s on 4 vCPUs (AMD EPYC).", "Our DFT code, r²SCAN single point, 5 runs (12 atoms): from 10 s (196 k-points, light settings) to 22 s (486 k-points) on 4 vCPUs (AMD EPYC), summing to 87 s.", "Our DFT code, r²SCAN relaxation, 2 runs (12 atoms): 10 s (245 k-points, 6 steps) and 15 s (486 k-points, 5 steps) on 16 vCPUs (AMD EPYC).", "Our DFT code, r²SCAN single point with band energies (12 atoms, 245 k-points, bands at 95 k-points): 11 s on 16 vCPUs (AMD EPYC)."]}}